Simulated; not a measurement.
{"material": "amorphous SiO₂/largely crystalline HfO₂ with an oxide layer of 75% Ge and 25% Ce", "family": "dipole layers between amorphous silica and largely crystalline hafnia", "design": {"dopant": "Ge", "codopant": "Ce", "share": 25}, "added_cations_1e14_per_cm2": {"Ce": 1.81, "Ge": 5.44}, "method": "Learned potentials made this structure. NEP89 quenched the two films, and PET-MAD relaxed them, and then, with every mass set to 25 u, melted the middle of the stack at 5000 K, held it at 3200 K for 4.5 ps, cooled it to 1400 K in 9 ps and then to 100 K, and relaxed it. r²SCAN at 500 eV (PAW, Γ point, dipole correction) then relaxed it for up to 12 steps, towards 0.12 eV/Å. Atoms tagged 0 stayed where the potentials put them, and those tagged 2 moved as one body. The undoped stacks' and crystalline oxides' values were calculated beforehand in the DFT code, with the same PAW files. A threshold shift is the vacuum step of a blank, which is the same stack with a layer of HfO₂, less this stack's.", "check_against_measurements": "This method missed its check: for six elements, differences between mean shifts were 0.32 V off, where 0.25 was allowed and predicting no change gives 0.44. That supports a large change's direction, and not its size. The other quantities are unchecked. No measured shift was compared for Ce. No measured shift was compared for Ge.", "limits": "There is no silicon channel, gate metal or fixed charge, and the layer was put at the interface by hand. The potentials have no explicit long-range electrostatics. PET-MAD's energies favour large dipoles more than r²SCAN's do, so it probably exaggerates differences between layers. The slab's free faces can set its gap. The melt's height is fixed by an assumed volume for each oxide, which the added thickness mostly repeats.", "note": "This is one small glass. Its step scatters from glass to glass by 0.6 to 1.2 V, depending on the layer, so only the mean of many is a prediction. A state's shares are as the DFT code divides it among the atoms, and another division would give other shares.", "zero_of_the_shifts": "The blank only adds HfO₂ to HfO₂, which should shift nothing, yet its vacuum step lies 0.26 ± 0.05 V from that of the stack with no layer, for an unknown cause. So the zero of these shifts is unsure by about that much, and those from the blank were mostly more negative than the measured ones.", "threshold_shift_of_all_cells_V": {"mean": -0.281, "standard_error": 0.07, "cells": 121, "mean_from_the_stack_with_no_layer": -0.006}, "r2SCAN": {"vacuum_step_hafnia_less_silica_eV": -1.633, "slab_gap_eV": 1.059, "highest_filled_state_shares": {"O": 0.94, "Si": 0.0, "Hf": 0.05, "Ge": 0.0, "Ce": 0.0}, "lowest_empty_state_shares": {"O": 0.04, "Si": 0.0, "Hf": 0.0, "Ge": 0.0, "Ce": 0.96}, "threshold_shift_V": 0.665, "largest_force_left_eV_per_angstrom": 0.084, "dopants": {"Ce": {"effective_coordination_number": 4.7, "oxygen_bond_angstrom": 2.249, "share_of_its_oxygens_on_Si": 0.36, "share_of_its_oxygens_on_Hf": 0.73}, "Ge": {"effective_coordination_number": 3.98, "oxygen_bond_angstrom": 1.754, "share_of_its_oxygens_on_Si": 0.45, "share_of_its_oxygens_on_Hf": 0.45}}, "Si_O_Si_bridges": 40, "oxygens_on_one_Si": 16, "O_O_bonds": 0}, "structure_from_the_learned_potentials": {"cell_angstrom": [10.5, 10.5, 29.0], "elements": "O O O Si O O Si O O Si Si Si O O Si Si O Si O Si O Si Si Si O O Si O Si O O O Si Si O O Si O O Si O O Si O O O O O O O O O O Si O Si Si O O Si O O O O O O O O Si O O O O Hf Hf O O O O O O O O Hf Hf O O Hf O O O Hf O O O O Hf Hf O O O O Hf O Hf O O O Hf O Hf Hf O O O O O Hf Hf Hf O O O Hf Hf O O Hf O Hf O O O Hf O Hf O O O O Hf O Hf O O O O O Ge O O Ce O O O O Ge O O Ce Ge Ge Ge O O O O Ge", "tags": "011011110011110001000010000011011101011110111101000011001110011110001010212112212221211212111111112222111222212212111221122122111222221121122211111111111111111111111111", "positions_angstrom": [[9.99, 1.163, 5.239], [7.402, 1.019, 10.734], [7.056, 9.573, 16.273], [6.334, 0.602, 7.028], [9.975, 7.922, 9.217], [9.314, 9.137, 13.702], [9.281, 0.203, 13.994], [0.396, 0.039, 9.331], [8.33, 4.993, 7.731], [7.31, 4.896, 8.995], [0.258, 1.684, 9.088], [4.282, 8.808, 9.66], [7.832, 8.907, 10.315], [9.704, 2.244, 10.177], [10.016, 8.405, 7.619], [2.273, 7.023, 6.849], [2.165, 5.665, 5.95], [9.576, 7.569, 13.416], [5.89, 4.426, 8.315], [10.462, 2.546, 6.028], [2.137, 4.033, 8.02], [7.879, 7.685, 5.805], [3.472, 6.298, 11.502], [8.198, 4.75, 6.114], [9.816, 9.944, 7.118], [5.176, 10.099, 6.476], [4.969, 8.501, 6.698], [7.59, 0.715, 6.01], [8.199, 2.434, 10.821], [7.754, 6.285, 9.812], [8.616, 7.689, 7.243], [4.416, 6.419, 12.794], [0.973, 4.723, 11.732], [8.74, 7.563, 10.262], [2.608, 6.528, 8.374], [7.562, 3.631, 9.949], [9.007, 10.452, 5.793], [10.084, 4.916, 12.509], [3.565, 5.16, 10.293], [6.913, 10.176, 9.978], [2.454, 1.34, 13.83], [3.49, 7.952, 6.254], [1.096, 6.935, 15.555], [9.368, 7.389, 11.79], [1.97, 0.228, 11.529], [3.189, 1.65, 16.284], [8.546, 9.016, 5.042], [2.84, 7.087, 18.259], [6.987, 0.029, 8.393], [0.841, 7.789, 6.898], [8.214, 6.169, 5.271], [1.482, 3.083, 5.667], [3.712, 7.714, 10.703], [2.953, 2.447, 14.881], [6.249, 7.796, 5.96], [5.566, 3.624, 6.916], [2.327, 5.135, 9.204], [8.68, 6.591, 14.4], [1.867, 1.848, 9.484], [2.477, 4.132, 6.435], [10.492, 2.224, 7.61], [8.118, 2.943, 12.339], [5.385, 9.773, 10.366], [3.016, 9.773, 9.257], [1.478, 3.183, 12.036], [5.664, 2.043, 7.228], [4.088, 3.887, 6.288], [4.992, 8.235, 8.287], [1.927, 0.249, 9.915], [6.736, 4.058, 5.867], [0.962, 4.944, 10.093], [9.41, 3.754, 5.684], [3.655, 0.442, 21.945], [8.986, 0.714, 19.881], [2.242, 5.698, 22.43], [9.197, 3.76, 15.151], [10.275, 2.194, 20.034], [8.863, 2.2, 23.909], [8.865, 9.196, 23.91], [2.274, 5.718, 20.322], [1.127, 0.449, 22.144], [6.378, 3.95, 22.145], [0.806, 9.199, 23.956], [4.15, 7.515, 19.824], [10.159, 0.448, 23.536], [7.376, 4.221, 17.844], [3.1, 9.146, 16.726], [2.244, 9.198, 22.43], [4.66, 4.915, 16.809], [8.864, 5.7, 23.912], [5.256, 9.329, 20.016], [6.654, 3.985, 19.662], [7.574, 2.262, 20.335], [0.402, 5.518, 16.302], [4.951, 5.386, 19.798], [1.938, 3.989, 18.434], [1.096, 5.946, 18.563], [6.674, 9.278, 18.327], [8.907, 7.443, 21.952], [3.613, 9.196, 23.903], [8.907, 0.444, 21.953], [0.805, 2.199, 23.957], [1.567, 9.115, 18.311], [6.436, 8.648, 13.282], [8.296, 4.611, 13.373], [6.379, 0.451, 22.144], [3.654, 3.946, 21.946], [1.126, 3.948, 22.142], [4.907, 7.448, 23.531], [6.853, 4.608, 15.026], [7.495, 9.199, 22.437], [2.242, 2.199, 22.429], [8.011, 9.181, 20.121], [6.053, 2.199, 23.958], [5.699, 7.043, 15.22], [2.042, 5.887, 12.182], [2.565, 0.503, 18.468], [4.906, 0.447, 23.53], [10.159, 3.948, 23.536], [1.124, 1.981, 18.708], [2.541, 2.168, 20.324], [1.128, 7.448, 22.143], [6.38, 7.45, 22.146], [3.452, 4.017, 19.836], [4.907, 3.948, 23.53], [6.054, 5.698, 23.958], [7.591, 5.715, 20.348], [4.228, 6.87, 16.549], [9.633, 5.65, 18.603], [7.494, 2.2, 22.436], [3.612, 2.196, 23.9], [3.614, 5.7, 23.901], [0.807, 5.697, 23.956], [10.159, 7.448, 23.535], [6.123, 2.29, 16.278], [8.907, 7.223, 19.764], [3.656, 7.444, 21.945], [5.084, 0.19, 17.908], [0.702, 7.861, 16.835], [8.904, 3.947, 21.953], [7.494, 5.699, 22.438], [6.053, 9.201, 23.957], [4.096, 0.58, 19.761], [7.822, 0.576, 18.263], [5.319, 7.694, 18.101], [1.748, 3.528, 15.041], [6.962, 5.847, 12.589], [2.64, 6.594, 15.438], [5.448, 3.804, 15.695], [7.637, 0.562, 14.099], [0.367, 7.72, 19.446], [8.161, 5.84, 16.661], [10.172, 1.048, 12.925], [7.963, 7.615, 18.01], [4.272, 3.293, 14.482], [4.844, 10.392, 14.906], [5.946, 6.941, 13.462], [0.099, 0.01, 18.683], [2.691, 9.063, 20.116], [8.116, 1.681, 16.404], [0.281, 3.766, 15.879], [1.32, 1.519, 12.526], [4.038, 0.102, 16.47], [4.964, 2.619, 19.56], [10.419, 2.687, 17.192], [9.743, 0.65, 15.478], [0.551, 7.319, 14.093], [6.464, 9.769, 14.639]]}, "structure_after_r2SCAN": {"cell_angstrom": [10.5, 10.5, 29.0], "elements": "O O O Si O O Si O O Si Si Si O O Si Si O Si O Si O Si Si Si O O Si O Si O O O Si Si O O Si O O Si O O Si O O O O O O O O O O Si O Si Si O O Si O O O O O O O O Si O O O O Hf Hf O O O O O O O O Hf Hf O O Hf O O O Hf O O O O Hf Hf O O O O Hf O Hf O O O Hf O Hf Hf O O O O O Hf Hf Hf O O O Hf Hf O O Hf O Hf O O O Hf O Hf O O O O Hf O Hf O O O O O Ge O O Ce O O O O Ge O O Ce Ge Ge Ge O O O O Ge", "tags": "011011110011110001000010000011011101011110111101000011001110011110001010212112212221211212111111112222111222212212111221122122111222221121122211111111111111111111111111", "positions_angstrom": [[9.99, 1.163, 5.239], [7.439, 1.002, 10.732], [7.379, 9.473, 16.059], [6.334, 0.602, 7.028], [10.0, 7.915, 9.203], [9.546, 9.129, 13.609], [9.539, 0.198, 13.89], [0.427, 0.013, 9.315], [8.33, 4.993, 7.731], [7.31, 4.896, 8.995], [0.287, 1.658, 9.066], [4.298, 8.826, 9.638], [7.856, 8.889, 10.306], [9.743, 2.227, 10.151], [10.016, 8.405, 7.619], [2.273, 7.023, 6.849], [2.165, 5.665, 5.95], [9.809, 7.562, 13.327], [5.89, 4.426, 8.315], [10.462, 2.546, 6.028], [2.137, 4.033, 8.02], [7.879, 7.685, 5.805], [3.625, 6.286, 11.416], [8.198, 4.75, 6.114], [9.816, 9.944, 7.118], [5.176, 10.099, 6.476], [4.969, 8.501, 6.698], [7.59, 0.715, 6.01], [8.243, 2.414, 10.778], [7.763, 6.286, 9.805], [8.616, 7.689, 7.243], [4.718, 6.391, 12.576], [1.195, 4.68, 11.733], [8.773, 7.551, 10.238], [2.608, 6.528, 8.374], [7.586, 3.618, 9.932], [9.007, 10.452, 5.793], [10.337, 4.882, 12.548], [3.678, 5.156, 10.206], [6.933, 10.164, 9.973], [2.782, 1.29, 13.672], [3.49, 7.952, 6.254], [1.432, 6.892, 15.36], [9.491, 7.357, 11.731], [2.13, 0.166, 11.432], [3.485, 1.648, 16.128], [8.546, 9.016, 5.042], [3.252, 7.075, 18.075], [6.987, 0.029, 8.393], [0.841, 7.789, 6.898], [8.214, 6.169, 5.271], [1.482, 3.083, 5.667], [3.697, 7.737, 10.665], [3.284, 2.414, 14.699], [6.249, 7.796, 5.96], [5.566, 3.624, 6.916], [2.386, 5.134, 9.182], [8.959, 6.589, 14.367], [1.899, 1.825, 9.431], [2.477, 4.132, 6.435], [10.492, 2.224, 7.61], [8.245, 2.926, 12.301], [5.402, 9.772, 10.367], [3.057, 9.768, 9.14], [1.712, 3.14, 11.942], [5.664, 2.043, 7.228], [4.088, 3.887, 6.288], [4.992, 8.235, 8.287], [1.976, 0.222, 9.831], [6.736, 4.058, 5.867], [1.064, 4.967, 10.123], [9.41, 3.754, 5.684], [4.179, 0.408, 21.722], [9.45, 0.665, 19.652], [2.766, 5.665, 22.206], [9.501, 3.729, 15.046], [10.749, 2.137, 19.814], [9.387, 2.166, 23.686], [9.389, 9.162, 23.687], [2.766, 5.682, 20.099], [1.651, 0.415, 21.921], [6.902, 3.916, 21.922], [1.329, 9.166, 23.733], [4.617, 7.469, 19.616], [10.683, 0.414, 23.314], [7.841, 4.108, 17.664], [3.482, 9.109, 16.524], [2.767, 9.165, 22.207], [4.964, 4.923, 16.671], [9.388, 5.666, 23.689], [5.735, 9.287, 19.804], [7.125, 3.936, 19.503], [8.065, 2.222, 20.111], [0.751, 5.468, 16.071], [5.43, 5.353, 19.595], [2.383, 3.96, 18.22], [1.547, 5.906, 18.357], [7.094, 9.232, 18.098], [9.43, 7.409, 21.729], [4.137, 9.163, 23.68], [9.431, 0.41, 21.73], [1.328, 2.166, 23.734], [1.999, 9.068, 18.13], [6.686, 8.686, 13.082], [8.517, 4.58, 13.291], [6.903, 0.417, 21.921], [4.177, 3.912, 21.723], [1.649, 3.915, 21.918], [5.43, 7.415, 23.308], [7.168, 4.574, 14.95], [8.019, 9.166, 22.214], [2.765, 2.166, 22.206], [8.492, 9.146, 19.913], [6.576, 2.165, 23.735], [5.974, 7.053, 15.002], [2.281, 5.81, 12.208], [3.017, 0.446, 18.265], [5.43, 0.414, 23.307], [10.683, 3.914, 23.312], [1.588, 1.947, 18.485], [3.022, 2.141, 20.088], [1.652, 7.414, 21.92], [6.904, 7.416, 21.923], [3.931, 3.985, 19.6], [5.43, 3.915, 23.307], [6.577, 5.665, 23.735], [8.086, 5.678, 20.124], [4.553, 6.896, 16.346], [10.073, 5.632, 18.377], [8.017, 2.166, 22.213], [4.135, 2.163, 23.677], [4.137, 5.666, 23.678], [1.33, 5.664, 23.733], [10.682, 7.414, 23.312], [6.374, 2.279, 16.192], [9.373, 7.215, 19.572], [4.179, 7.411, 21.722], [5.49, 0.145, 17.699], [1.096, 7.771, 16.689], [9.428, 3.913, 21.73], [8.018, 5.666, 22.215], [6.577, 9.167, 23.734], [4.555, 0.538, 19.557], [8.242, 0.533, 18.042], [5.74, 7.643, 17.877], [2.073, 3.497, 14.806], [7.26, 5.865, 12.499], [2.977, 6.572, 15.216], [5.732, 3.791, 15.576], [7.912, 0.59, 13.968], [0.829, 7.663, 19.281], [8.598, 5.794, 16.54], [10.42, 1.058, 12.84], [8.389, 7.57, 17.819], [4.609, 3.265, 14.322], [5.165, 10.455, 14.741], [6.199, 6.984, 13.261], [0.539, -0.039, 18.468], [3.167, 9.032, 19.914], [8.405, 1.751, 16.26], [0.629, 3.717, 15.681], [1.577, 1.482, 12.434], [4.375, 0.109, 16.314], [5.447, 2.584, 19.366], [10.831, 2.658, 17.013], [10.004, 0.642, 15.374], [0.811, 7.34, 13.948], [6.753, 9.78, 14.46]]}, "run_times": ["melt and quench of 2 cells with the learned potential PET-MAD, 64 runs (168 atoms): 2,099 to 6,248 s each on 4 vCPUs (AMD EPYC, Intel Xeon).", "r²SCAN relaxation, 127 runs (168 atoms): 336 to 10,335 s each on 16 vCPUs (AMD EPYC, Intel Xeon).", "HSE06 single point, 4 runs (168 atoms): 605 to 1,280 s each on 16 vCPUs (AMD EPYC, Intel Xeon)."]}